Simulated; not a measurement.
{"formula": "CaCuMg14O16", "space_group": "P4/mmm", "property": "relaxed structure and formation energy", "method": {"name": "r²SCAN", "program": "dft", "known_error": "On oxides and halides in our tests, it missed measured formation enthalpies by 0.07 eV per atom and volumes by 1% on average. Its competing phases and elements may have used any of our builds. Put on one zero, their energies agreed within 0.13 meV per atom in nine of ten, but about one magnetic run in fifty ended in another state."}, "notes": ["A learned potential took the relaxation's first steps, and DFT finished it. No distortion of lower symmetry was looked for, except any that an order of spins or orbitals brings, so the crystal may be unstable against one.", "The hull is built from a list of measured and predicted phases of these elements, in the same method. Most of those were relaxed by a learned potential and then loosely by DFT, which in a few left the potential's cell as it was.", "In our tests the cohesive energies of 22 transition metals missed by 0.4 eV per atom on average, and a compound carries its elements' errors in proportion.", "A label such as Mg1 counts that element's sites, in the structure's order.", "The formation energy is relative to fcc Ca, fcc Cu, hcp Mg and O₂ molecules.", "The relaxed crystal is itself among the listed phases, one from the Materials Project.", "r²SCAN can choose the wrong magnetic order, or give one to a crystal that really has none."], "caution": "Some of these results are doubtful; see the notes after them.", "structure": {"cell": {"a": 8.489, "c": 4.276}, "sites": [["Ca", "1a", 0, 0, 0], ["Cu", "1c", 0.5, 0.5, 0], ["Mg", "2f", 0, 0.5, 0], ["Mg", "4j", 0.254, 0.254, 0], ["Mg", "4m", 0.2561, 0, 0.5], ["Mg", "4o", 0.2523, 0.5, 0.5], ["O", "1b", 0, 0, 0.5], ["O", "1d", 0.5, 0.5, 0.5], ["O", "2e", 0, 0.5, 0.5], ["O", "4k", 0.2506, 0.2506, 0.5], ["O", "4l", 0.264, 0, 0], ["O", "4n", 0.251, 0.5, 0]], "relaxed_in": "r²SCAN", "before_relaxation": {"source": "a calculated one from the Alexandria database", "space_group": "P4/mmm", "cell": {"a": 8.587, "c": 4.325}, "sites": [["Ca", "1a", 0, 0, 0], ["Cu", "1c", 0.5, 0.5, 0], ["Mg", "2f", 0, 0.5, 0], ["Mg", "4j", 0.2542, 0.2542, 0], ["Mg", "4m", 0.2561, 0, 0.5], ["Mg", "4o", 0.2525, 0.5, 0.5], ["O", "1b", 0, 0, 0.5], ["O", "1d", 0.5, 0.5, 0.5], ["O", "2e", 0, 0.5, 0.5], ["O", "4k", 0.2506, 0.2506, 0.5], ["O", "4l", 0.2637, 0, 0], ["O", "4n", 0.2501, 0.5, 0]]}}, "values": {"formation_energy_eV_per_atom": -2.798, "energy_above_hull_meV_per_atom": 55, "cohesive_energy_eV_per_atom": 5.15, "band_gap_eV": 0.13, "density_g_per_cm3": 3.77, "volume_Å3_per_atom": 9.63, "magnetic_order": "ferromagnetic", "kind_of_order_is_decided_in_this_method": true, "net_moment_μB_per_formula_unit": 1.0, "dimensions_of_bonding": 3, "is_polar": false, "nearest_neighbours_Å": {"Mg–O": 2.0, "Cu–O": 2.11, "Ca–O": 2.14}, "neighbours": {"Ca": "6 O (2 at 2.14 and 4 at 2.24 Å) [CaO₆ octahedron]", "Cu": "6 O (4 at 2.11 and 2 at 2.14 Å) [CuO₆ octahedron]", "Mg1": "6 O (2 at 2.00, 2 at 2.13 and 2 at 2.14 Å) [MgO₆ octahedron]", "Mg2, Mg3 and Mg4": "6 O at 2.07 to 2.17 Å [MgO₆ octahedron, angles 87 to 94°]", "O1": "2 Ca at 2.14 Å and 4 Mg at 2.17 Å", "O2": "4 Mg at 2.10 Å and 2 Cu at 2.14 Å", "O3 and O4": "6 Mg at 2.07 to 2.14 Å", "O5": "5 Mg (1 at 2.00, 2 at 2.14 and 2 at 2.16 Å) and 1 Ca at 2.24 Å", "O6": "5 Mg (2 at 2.09, 1 at 2.13 and 2 at 2.14 Å) and 1 Cu at 2.11 Å"}, "shortest_distances_of_other_pairs_Å": {"Cu–Mg": 2.95, "Mg–Mg": 2.97, "Ca–Mg": 3.05}, "lowest_mixture_of_other_formulas": [{"formula": "MgO", "space_group": "Fm-3m", "share_of_atoms": 0.875, "formation_energy_eV_per_atom": -2.973, "structure_is_from": "the Materials Project"}, {"formula": "Ca2CuO3", "space_group": "Immm", "share_of_atoms": 0.075, "formation_energy_eV_per_atom": -2.418, "structure_is_from": "the Materials Project"}, {"formula": "CaCu3O4", "space_group": "Pm-3n", "share_of_atoms": 0.05, "formation_energy_eV_per_atom": -1.402, "structure_is_from": "the Materials Project"}], "energy_above_that_mixture_meV_per_atom": 55}, "notes_on_the_results": {"notes": ["Through its 6 O, Ca shares edges with 12 Mg, and corners with 2 Ca (Ca–O–Ca 180°) and 4 Mg. Through its 6 O, Cu shares edges with 12 Mg, and corners with 2 Cu (Cu–O–Cu 180°) and 4 Mg. Through its 6 O, each Mg shares edges with 0 to 2 Ca, 0 to 2 Cu and 10 to 12 Mg, and corners with 0 to 2 Ca, 0 to 2 Cu and 2 to 6 Mg (Mg–O–Mg 176 to 180°).", "Another structure of this formula, one from the Materials Project in space group Pmmm, lies 6 meV per atom below the crystal. That structure has a formation energy of −2.804 eV per atom and 9.6 Å³ per atom, and is listed with 32 atoms in its primitive cell. On its own mesh of k-points, that structure's gap is 0.4 eV in r²SCAN (a full calculation may find another magnetic order, and a gap that differs by about 1 eV).", "The gap depends on the magnetic order: on the k-points of the final runs in r²SCAN, an order with opposed spins at +10.0 meV per Cu has a gap about 0.4 eV wider than the given order's.", "A distortion to a lower symmetry strains the crystal by up to 0.5% and shifts atoms by up to 0.05 Å, which is averaged out in the structure that is given. Before that averaging, Cu has 6 O (2 at 2.05, 2 at 2.14 and 2 at 2.18 Å).", "Whether the band gap is direct is left open, since the calculated cell is nearly 16 copies of a smaller one, whose bands it folds together.", "Without a U, the gap in r²SCAN of a compound with moments on an open d shell can be several times too narrow."]}, "run_times": {"relaxation_and_ground_state": ["The learned potential PET-MAD, first guess at the structure, which DFT may not use (32 atoms): 11 s on 4 vCPUs (AMD EPYC).", "r²SCAN single point, 3 runs (32 atoms): from 16 s (80 k-points, light settings) to 31 s (64 k-points, spin-polarised, light settings) on 4 vCPUs (AMD EPYC), summing to 72 s.", "r²SCAN single point, 22 runs (spin-polarised): from 9 s (32 atoms, 96 k-points, light settings) to 2.0 min (64 atoms, 360 k-points) on 16 vCPUs, summing to 9.6 min.", "r²SCAN relaxation, 3 runs (spin-polarised): from 27 s (32 atoms, 108 k-points, 7 steps) to 75 s (64 atoms, 72 k-points, 7 steps) on 16 vCPUs (AMD EPYC), summing to 2.5 min.", "r²SCAN single point with band energies, 3 runs (32 atoms, 108 k-points, spin-polarised): from 18 s (bands at 18 k-points) to 55 s (bands at 112 k-points) on 16 vCPUs (AMD EPYC), summing to 92 s.", "Together these used 3.7 vCPU-hours."]}}